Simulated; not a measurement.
{"formula": "Zr3Zn4In2", "space_group": "C2/m", "property": "orbital make-up of the electronic states", "method": {"name": "r²SCAN, with Löwdin's projections of the states", "program": "our DFT code", "known_error": "In our tests on 61 crystals, our DFT code and VASP agreed within 0.05 eV on a centre and 1 point on a share nine times in ten, but another choice of orbitals often changes a share by 10 to 60% of itself, and typically moves a centre by 0.1 eV, or by 0.3 for an early metal's d and 0.7 for a metal's p."}, "notes": ["Our DFT code projects the states on free atoms' orbitals, made orthogonal by Löwdin's method, and our own script averages over energy, so counts and shares are approximate.", "A shell's centre is the mean energy of the middle 80% of its filled states, over all its element's atoms, and its marks are the means around their 10% and 90% points. Its count includes its share of the bonds, so a formally empty shell has one too.", "In our tests against measurement (in arXiv:1505.05245 and arXiv:2007.11150), r²SCAN put the d states of Zn and Cd 1.6 to 3.2 eV too high.", "Energies are from the Fermi level, and states are counted down to −17 eV. A shell may have gaps between its marks, so its centre is a mean and needn't be a level. Weight in a distant band can pull a mark far out, and the centre too.", "Densities of states are of both spins, and are converged to about 5%, except beside narrow peaks and in dips. Those at the Fermi level are averaged over about 0.1 eV, so beside a steep edge they take in its tail.", "The rest of the states lies in shells that aren't named, such as most elements' outer s, or in no orbital, as between the atoms. Most metals' empty p shells aren't projected on, so their neighbours' counts and shares take in part of that weight.", "These states are calculated without spin–orbit coupling, which would split In 5p."], "values": {"filled_shells": {"Zr 4d": {"electrons_per_atom": 3.4, "centre_eV": -1.76, "lower_mark_eV": -5.5, "upper_mark_eV": -0.3}, "Zn 3d": {"electrons_per_atom": 9.9, "centre_eV": -7.4, "lower_mark_eV": -7.8, "upper_mark_eV": -7.0}, "In 5s": {"electrons_per_atom": 1.3, "centre_eV": -6.39, "lower_mark_eV": -8.5, "upper_mark_eV": -3.1}, "In 5p": {"electrons_per_atom": 3.0, "centre_eV": -2.7, "lower_mark_eV": -6.4, "upper_mark_eV": -0.8}}, "states_at_the_fermi_level_per_eV_per_atom": 0.42, "mean_states_per_eV_per_atom_in_ranges_from_the_fermi_level": {"−1.5 to 0 eV": 0.63, "−0.3 to 0 eV": 0.46, "0 to 0.3 eV": 0.39, "0 to 1.5 eV": 0.47}, "shares_at_the_fermi_level_percent": {"Zr 4d": 78, "In 5p": 7, "Zn 3d": 1, "the rest": 13}, "states_at_the_fermi_level_per_eV_per_atom_of_its_element": {"Zr 4d": 0.98, "Zn 3d": 0.013, "In 5s": 0.007, "In 5p": 0.14}}, "structure": {"cell": {"a": 10.138, "b": 4.45, "c": 8.373, "beta": 117.25}, "sites": [["Zr", "2a", 0, 0, 0], ["Zr", "4i", 0.3372, 0, 0.3275], ["Zn", "4i", 0.0502, 0, 0.392], ["Zn", "4i", 0.268, 0, 0.9469], ["In", "4i", 0.3824, 0, 0.7196]], "relaxed_in": "r²SCAN", "starting_structure": "a calculated one from the Alexandria database"}, "ground_state": {"method": "r²SCAN", "program": "our DFT code", "energy_above_hull_meV_per_atom": 29, "magnetic_order": "none"}, "notes_on_the_results": {"notes": ["Within 1.5 eV of the Fermi level the density of states, per eV and atom and averaged over about 0.1 eV, is highest (1.01) at +1.40 eV. Within 1.5 eV of the Fermi level it is lowest (0.25) at +0.70 eV."]}, "run_times": {"this_property": ["Our DFT code, r²SCAN single point with density of states (9 atoms, 9×9×9 k-mesh, 17×17×17 k-mesh for the density of states): 72 s on 16 vCPUs (AMD EPYC)."]}}